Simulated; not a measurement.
{"molecule": "OsS", "what": "How osmium monosulfide ionises, takes up an electron and breaks into ions, in the gas", "formula": "OsS", "about": "Each species is calculated as one molecule in vacuum, in its lowest form found. Molecules are chosen to fill series, and some have never been made.", "series": ["The ions of MS, in the gas", "The ions of OsSₙ, in the gas", "Ions by the loss of S from MS, in the gas", "Ions by the loss of S from OsSₙ, in the gas"], "method": {"program": "PySCF 2.15.1, with density fitting. Our own code converges most of its orbitals, by direct minimisation, moves the atoms, and does some of its sums in a faster order.", "structures": "Relaxed in ωB97X-D3(BJ) and def2-TZVP (def2-SVP on C and H past 12 atoms), with core potentials beyond Kr, and with diffuse s and p functions for an anion. Differences of its forces gave the harmonic vibrations. Hirshfeld's charges and spins rest on spherical, spin-restricted Hartree–Fock atoms in their ground configurations, with fractional fillings.", "search": "A neutral's shapes, conformers and spins were searched with the learned potential OrbMol-v2, and then with DFT. Each ion was relaxed in its likely spins, first in def2-SVP, from the neutral's structure, from forms that the potential proposed and, with up to 8 atoms, from stretched and bent ones. It's the lowest form that any start reached, even if its bonds changed. Other isomers weren't searched for, and may lie lower.", "energies": "Differences of single points on those structures, with all electrons and scalar relativity (X2C), in x2c-TZVPPall with diffuse s, p and d functions (on H, x2c-TZVPall with a diffuse s). Each electronic state is the lowest found in ωB97X-D3(BJ), and the other methods start from it. Open shells are unrestricted, and so is a singlet where that was found to lower it. The main method is ωB97M-V, whose VV10 term is added after convergence, and B2GP-PLYP is a double hybrid. Each species has the spin that is lowest in ωB97M-V, unless all three other functionals put another lower. PBE0, and r²SCAN more so, tend to spread a hole or an extra electron too widely, which makes such ions too stable. An anion counts only if it holds its electron, in ωB97M-V and at its own structure, since the energy of one that doesn't depends on the basis.", "CCSD(T)": "On BHandHLYP's determinant of the same state, in x2c-QZVPPall with diffuse s to f functions (on H, x2c-TZVPPall with diffuse s and p). The empty orbitals are cut to the natural ones with fillings over about 10⁻⁴, and MP2 adds the rest. The valence is correlated, with the outer core of groups 1 to 12 and the filled d shell of groups 13 and 14. It isn't extrapolated to a complete basis.", "shared_terms": "Every method's value includes the same spin–orbit shift, from two-component X2C with Boettger's screening, in a split-valence basis, with 30% exact and 70% non-collinear Slater exchange, whose spin part is scaled where a transition metal's spin would otherwise change. In tests that scaling itself lowered a state by up to 0.14 eV (2% of an ionisation energy), and which states had it isn't recorded. The shift can also miss much of a degenerate level's lowering, which matters most in small radicals of heavy metals. Adiabatic values and thresholds are for 0 K, with the same unscaled zero-point energies. Vertical ones have none. An affinity is positive where the anion lies below the neutral."}, "checks_against_measurements": ["On 24 measured vertical ionisation energies of transition metals' compounds (d⁰ and d¹⁰ halides and oxides, metallocenes and two carbonyls), ωB97M-V is off by a mean of 0.22 eV (2.3%), which passes the limit of 5% that was set beforehand, as do its trends. It had no case like this one, so this counts as unchecked.", "On 23 measured adiabatic ionisation energies of transition metals' compounds (small oxides, carbonyls, Cp compounds and three monofluorides), ωB97M-V is off by a mean of 0.22 eV (2.9%), which passes the limit of 5% that was set beforehand, as do its trends. It had no case like this one, so this counts as unchecked.", "On 36 measured adiabatic electron affinities of transition metals' compounds (mostly oxides and carbonyls, with only two halides), ωB97M-V is off by a mean of 0.20 eV (9.8%), which passes the limit of 12% that was set beforehand, as do its trends. It had no case like this one, so this counts as unchecked.", "On 14 measured vertical detachment energies (two thirds of them of metal halides' closed-shell anions), ωB97M-V is off by a mean of 0.13 eV (2.7%), but that is too few to judge. It gave no value for 1 more. Its mean signed error is -2.0%, and its largest is 0.22 eV. Its differences between related molecules are 17% off, and 5 of the 5 that are clearly not zero have the right sign. The other methods' mean errors are PBE0-D3(BJ) 11.1% on 14, r²SCAN-D4 15.0% on 14, B2GP-PLYP-D3(BJ) 5.4% on 14, CCSD(T) 1.2% on 14.", "On 16 measured thresholds of dissociative ionisation (of halomethanes, three hydrides and three carbonyls), ωB97M-V is off by a mean of 0.25 eV (2.1%), which passes the limit of 3% that was set beforehand, as do its trends. It had no case like this one, so this counts as unchecked.", "Vertical affinities and the other thresholds have no check of their own."], "check_of_the_search": "120 of these molecules, of up to 25 atoms, were drawn at random and calculated again from other starts, with twice the search. Of 63 main-group ones, 59 kept their ionisation energies and adiabatic affinity within 0.05 eV (about 0.5% of an ionisation energy), and in 1 a value changed by over 0.2 eV or only one search found the ion. Of 57 with a transition metal, 54 kept their ionisation energies and adiabatic affinity within 0.05 eV (about 0.5% of an ionisation energy), and in none a value changed by over 0.2 eV or only one search found the ion.", "check_in_a_second_code": "Psi4 1.11 repeated ωB97M-V's single points for 56 small molecules drawn at random, from its own first guess and with no search for the electronic state. Of 99 adiabatic ionisation energies and affinities, 88 agree within 0.02 eV (about 0.2% of an ionisation energy, or 1% of an affinity), and 9 differ by over 0.1 eV. In 8 of those Psi4's total energies are the higher, as they would be if it stopped in a higher state. The median difference is 0.3 meV. ", "doubts": ["Some of these results are doubtful; see the notes after them."], "ionisation": {"vertical_ionisation_energy": {"eV": {"ωB97M-V": 8.49, "PBE0-D3(BJ)": 8.19, "r²SCAN-D4": 8.05, "B2GP-PLYP-D3(BJ)": 8.35, "CCSD(T)": 8.32}, "agreement": "They agree on its sign, and span 0.44 eV (5% of ωB97M-V's).", "of_which_eV": {"spin–orbit": -0.07}}, "adiabatic_ionisation_energy": {"eV": {"ωB97M-V": 8.5, "PBE0-D3(BJ)": 8.2, "r²SCAN-D4": 8.06, "B2GP-PLYP-D3(BJ)": 8.36, "CCSD(T)": 8.32}, "agreement": "They agree on its sign, and span 0.44 eV (5% of ωB97M-V's).", "of_which_eV": {"zero-point": 0.0, "spin–orbit": -0.05}}, "the_ion's_relaxation_from_the_neutral's_structure_in_ωB97M-V_eV": 0.0, "the_orbital_that_is_emptied_in_ωB97M-V": {"percent_on": {"Os 6s": 57, "Os 5d": 38, "S 3p": 4}, "rms_radius_Å": 1.6, "without_that_electron_it_is_a": "sextet"}}, "attachment": {"vertical_electron_affinity": {"eV": {"ωB97M-V": 2.16, "PBE0-D3(BJ)": 2.22, "r²SCAN-D4": 2.51, "B2GP-PLYP-D3(BJ)": 2.18, "CCSD(T)": 2.25}, "agreement": "They agree on its sign, and span 0.35 eV (16% of ωB97M-V's).", "of_which_eV": {"spin–orbit": 0.4}}, "adiabatic_electron_affinity": {"eV": {"ωB97M-V": 2.17, "PBE0-D3(BJ)": 2.23, "r²SCAN-D4": 2.53, "B2GP-PLYP-D3(BJ)": 2.19, "CCSD(T)": 2.27}, "agreement": "They agree on its sign, and span 0.36 eV (17% of ωB97M-V's).", "of_which_eV": {"zero-point": 0.0, "spin–orbit": 0.4}}, "anion's_vertical_detachment_energy": {"eV": {"ωB97M-V": 2.19, "PBE0-D3(BJ)": 2.24, "r²SCAN-D4": 2.54, "B2GP-PLYP-D3(BJ)": 2.2, "CCSD(T)": 2.27}, "agreement": "They agree on its sign, and span 0.35 eV (16% of ωB97M-V's).", "of_which_eV": {"spin–orbit": 0.4}}, "the_ion's_relaxation_from_the_neutral's_structure_in_ωB97M-V_eV": -0.01, "the_extra_electron's_orbital_in_the_relaxed_anion_in_ωB97M-V": {"percent_on": {"Os 5d": 100}, "rms_radius_Å": 1.2, "without_that_electron_it_is_a": "quintet"}}, "breaking": {"a_threshold_is": "The least energy that an electron has to bring, for two parts at rest in their lowest forms. An ion can appear later than that, since no barrier or rate of breaking is calculated, and attachment happens only at the molecule's resonances, which aren't calculated either. A negative threshold means that the step gives out energy. To break a bond into neutrals or an ion pair, an electron usually has to excite the molecule first, which can take several eV more than the energy given. Only the breaks that are listed were calculated, and another, such as one within a ligand or the loss of H2 or HX, may need less.", "breaks": [{"parts": [{"species": "Os", "name": "osmium atom", "spins": {"Os": "quintet", "Os⁺": "sextet", "Os⁻": "quartet"}, "in_ωB97M-V_eV": {"adiabatic ionisation energy": 8.54, "adiabatic electron affinity": 0.75}}, {"species": "S", "name": "sulfur atom", "spins": {"S": "triplet", "S⁺": "quartet", "S⁻": "doublet"}, "in_ωB97M-V_eV": {"adiabatic ionisation energy": 10.38, "adiabatic electron affinity": 2.13}}], "thresholds": [{"bond dissociation energy at 0 K": "OsS → Os + S", "eV": {"ωB97M-V": 3.86, "PBE0-D3(BJ)": 4.18, "r²SCAN-D4": 4.3, "B2GP-PLYP-D3(BJ)": 4.11, "CCSD(T)": 3.89}, "agreement": "They agree on its sign, and span 0.44 eV (11% of ωB97M-V's).", "of_which_eV": {"zero-point": -0.04, "spin–orbit": -0.22}}, {"dissociative ionisation": "e⁻ + OsS → Os⁺ + S + 2 e⁻", "eV": {"ωB97M-V": 12.4, "PBE0-D3(BJ)": 12.36, "r²SCAN-D4": 12.53, "B2GP-PLYP-D3(BJ)": 12.51, "CCSD(T)": 12.23}, "agreement": "They agree on its sign, and span 0.30 eV (2% of ωB97M-V's).", "of_which_eV": {"zero-point": -0.04, "spin–orbit": -0.19}, "dissociation_energy_of_OsS⁺_into_these_in_ωB97M-V_eV": 3.91}, {"dissociative ionisation": "e⁻ + OsS → Os + S⁺ + 2 e⁻", "eV": {"ωB97M-V": 14.25, "PBE0-D3(BJ)": 14.58, "r²SCAN-D4": 14.67, "B2GP-PLYP-D3(BJ)": 14.38, "CCSD(T)": 14.14}, "agreement": "They agree on its sign, and span 0.53 eV (4% of ωB97M-V's).", "of_which_eV": {"zero-point": -0.04, "spin–orbit": -0.21}, "dissociation_energy_of_OsS⁺_into_these_in_ωB97M-V_eV": 5.75}, {"dissociative attachment": "e⁻ + OsS → Os⁻ + S", "eV": {"ωB97M-V": 3.12, "PBE0-D3(BJ)": 3.15, "r²SCAN-D4": 3.14, "B2GP-PLYP-D3(BJ)": 3.22, "CCSD(T)": 2.98}, "agreement": "They agree on its sign, and span 0.24 eV (8% of ωB97M-V's).", "of_which_eV": {"zero-point": -0.04, "spin–orbit": -0.26}, "dissociation_energy_of_OsS⁻_into_these_in_ωB97M-V_eV": 5.29}, {"dissociative attachment": "e⁻ + OsS → Os + S⁻", "eV": {"ωB97M-V": 1.74, "PBE0-D3(BJ)": 2.11, "r²SCAN-D4": 2.17, "B2GP-PLYP-D3(BJ)": 2.11, "CCSD(T)": 1.87}, "agreement": "They agree on its sign, and span 0.43 eV (25% of ωB97M-V's).", "of_which_eV": {"zero-point": -0.04, "spin–orbit": -0.23}, "dissociation_energy_of_OsS⁻_into_these_in_ωB97M-V_eV": 3.91}, {"ion pair": "e⁻ + OsS → Os⁺ + S⁻ + e⁻", "eV": {"ωB97M-V": 10.28, "PBE0-D3(BJ)": 10.29, "r²SCAN-D4": 10.4, "B2GP-PLYP-D3(BJ)": 10.51, "CCSD(T)": 10.21}, "agreement": "They agree on its sign, and span 0.30 eV (3% of ωB97M-V's).", "of_which_eV": {"zero-point": -0.04, "spin–orbit": -0.21}}]}], "notes": ["In ωB97M-V the lowest dissociative ionisation here is e⁻ + OsS → Os⁺ + S + 2 e⁻, at 12.40 eV. It's the lowest in the other methods too.", "In ωB97M-V the lowest dissociative attachment here is e⁻ + OsS → Os + S⁻, at 1.74 eV. It's the lowest in the other methods too."]}, "structures": [{"species": "OsS", "spin": "quintet", "⟨S²⟩_in_ωB97M-V": 6.02, "spins_relaxed": ["singlet", "triplet", "quintet", "septet"], "electronic_energies_of_other_low_spins_over_this_one_eV": {"triplet": {"ωB97M-V": 0.47, "PBE0-D3(BJ)": 0.41, "r²SCAN-D4": 0.11, "B2GP-PLYP-D3(BJ)": 0.53, "note": "This is a mixture of spins (⟨S²⟩ is 2.31 in ωB97M-V), so the pure triplet's gap may differ much."}}, "starts_relaxed": {"by the learned potential": 44, "by DFT": 12}, "in_ωB97X-D3(BJ)": {"parts": [{"part": "Os", "count": 1, "Hirshfeld_charge_e": 0.19, "Hirshfeld_spin": 3.25}, {"part": "S", "count": 1, "distances_Å": {"Os–S": 2.067}, "Hirshfeld_charge_e": -0.19, "Hirshfeld_spin": 0.75}], "zero_point_energy_eV": 0.035, "harmonic_wavenumbers_cm⁻¹": "570", "atoms_Å": "Os 0.000 0.000 0.000; S -0.923 -1.816 -0.351"}}, {"species": "OsS⁺", "spin": "sextet", "⟨S²⟩_in_ωB97M-V": 8.77, "spins_relaxed": ["doublet", "quartet", "sextet"], "electronic_energies_of_other_low_spins_over_this_one_eV": {"quartet": {"ωB97M-V": 0.13, "PBE0-D3(BJ)": 0.3, "r²SCAN-D4": 0.23, "B2GP-PLYP-D3(BJ)": 0.4}, "doublet": {"ωB97M-V": 0.35, "PBE0-D3(BJ)": 0.66, "r²SCAN-D4": 0.48, "B2GP-PLYP-D3(BJ)": 0.81, "note": "This is a mixture of spins (⟨S²⟩ is 1.23 in ωB97M-V), so the pure doublet's gap may differ much."}}, "starts_relaxed": {"by DFT": 12}, "in_ωB97X-D3(BJ)": {"parts": [{"part": "Os", "count": 1, "Hirshfeld_charge_e": 0.85, "Hirshfeld_spin": 3.85}, {"part": "S", "count": 1, "distances_Å": {"Os–S": 2.086}, "Hirshfeld_charge_e": 0.15, "Hirshfeld_spin": 1.15}], "zero_point_energy_eV": 0.034, "harmonic_wavenumbers_cm⁻¹": "545", "atoms_Å": "Os 0.000 0.000 0.000; S -0.967 -1.818 -0.329"}}, {"species": "OsS⁻", "spin": "quartet", "⟨S²⟩_in_ωB97M-V": 3.77, "spins_relaxed": ["doublet", "quartet", "sextet"], "electronic_energies_of_other_low_spins_over_this_one_eV": {"sextet": {"ωB97M-V": 0.28, "PBE0-D3(BJ)": 0.39, "r²SCAN-D4": 0.66, "B2GP-PLYP-D3(BJ)": 0.46}}, "starts_relaxed": {"by DFT": 12}, "in_ωB97X-D3(BJ)": {"parts": [{"part": "Os", "count": 1, "Hirshfeld_charge_e": -0.48, "Hirshfeld_spin": 2.59}, {"part": "S", "count": 1, "distances_Å": {"Os–S": 2.095}, "Hirshfeld_charge_e": -0.52, "Hirshfeld_spin": 0.41}], "zero_point_energy_eV": 0.032, "harmonic_wavenumbers_cm⁻¹": "513", "atoms_Å": "Os 0.000 0.000 0.000; S -0.983 -1.810 -0.386"}}], "notes_on_the_results": {"doubts": ["CCSD(T) is unsure, since its triples move it by 0.68 eV for e⁻ + OsS → Os⁺ + S + 2 e⁻.", "The spin–orbit shift, which is only rough for a transition metal's ions, is 0.40 eV for the anion's vertical detachment energy (and over 0.1 eV for the vertical electron affinity, the adiabatic electron affinity and 6 thresholds).", "The quartet of OsS⁺ lies too close to its sextet to be sure of its spin."]}, "run_times": ["search over shapes, conformers and spins, with the learned potential OrbMol-v2 (2 atoms): 18 s on 4 vCPUs (AMD EPYC).", "ωB97X-D3(BJ) relaxations of a neutral species, with its vibrations, and its single points in four functionals and with spin–orbit coupling, and its ions at that structure, its Hartree–Fock orbitals and its dipole in small fields, in PySCF, 3 runs (1 to 2 atoms): 23 to 388 s each on 4 vCPUs (AMD EPYC).", "CCSD(T) in a quadruple-zeta basis, in PySCF, 3 runs (2 atoms): 83 to 324 s each on 8 vCPUs (AMD EPYC).", "ωB97X-D3(BJ) relaxations of a cation, with its vibrations, and its single points in four functionals and with spin–orbit coupling, in PySCF, 3 runs (1 to 2 atoms): 10 to 366 s each on 4 vCPUs (AMD EPYC).", "ωB97X-D3(BJ) relaxations of an anion, with its vibrations, and its single points in four functionals and with spin–orbit coupling, in PySCF, 3 runs (1 to 2 atoms): 16 to 454 s each on 4 vCPUs (AMD EPYC).", "CCSD(T) in a quadruple-zeta basis, in PySCF, 6 runs (1 atoms): 6 to 84 s each on 4 vCPUs (AMD EPYC)."]}